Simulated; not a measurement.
{"property": "adsorption energy", "adsorbate": "BMe3", "adsorbate_name": "trimethylborane", "adsorbate_formula": "C3H9B", "surface": "bare NiAl(110)", "series": ["Adsorption of compounds of B on bare NiAl(110), changing the ligands", "Adsorption of the compounds MMe3 on bare NiAl(110), changing the central atom M", "Adsorption of BMe3 on bare silicides and aluminides, changing the compound"], "definition": "The energy of the slab with one adsorbate, less those of the relaxed clean slab and the free adsorbate, so that a negative one means binding. It has no zero-point, thermal or spin–orbit term.", "method": "Plane-wave PAW DFT, with a dipole correction and Gaussian smearing of 0.2 eV, extrapolated to none. r²SCAN+rVV10 relaxed the slabs at a cutoff of 570 eV with a shifted 2×2 mesh, and their energies are single points with a Γ-centred 3×3 mesh. rev-vdW-DF2 and vdW-DF2 each relaxed the lowest structure and its references again, with no search of its own (so a looser form may be lower in it) and with the slab scaled to its own lattice, at 510 eV (570 for vdW-DF2). The free adsorbate is in a box, at Γ with 0.01 eV of smearing, relaxed from a conformer that the learned potential OrbMol chose. The DFT code's cutoffs are the middle of a smooth edge, and its single points have its search for lower electronic states. The slab's runs have no spin.", "slab": "The slab was cut from the bulk crystal, with 4 atomic layers. The lowest 2 are held at the bulk's places. Its cell has 32 Ni and 32 Al, and one adsorbate on one side, which is 1.08 per nm².", "search": "The learned potential PET-MAD with D3 and another learned potential proposed poses from 240 starts and 48 further moves. DFT took a few steps in 10 trials, and went on to relax 4. The search was for the whole molecule, and didn't look for its reactions, whose products may lie much lower. Starts were put in contact, so a barrier may lie between the gas and a structure here.", "known_errors": "Against 16 measured energies of NH₃ and small organic molecules on Cu, Ag, Au and Pt, r²SCAN+rVV10 failed our check. It missed them by 0.22 eV on average (31% of their mean), always binding too strongly, and changes between like cases by 0.22 eV (42%). The other methods' errors in the energies were 11% in rev-vdW-DF2, 34% in vdW-DF2 and 55% in RPBE (4 cases). None of those adsorbates had B. Against the RPA on its own structures, on Cu, Ru, Mo and TiN, r²SCAN+rVV10 bound molecules more strongly by 0.42 eV on average (44%, in 38 cases), and atoms and radicals by 0.45 eV (12%, in 17). rev-vdW-DF2 did so by 21% and 13%. In 70 random cases, two searches that were at least as thorough as this one differed by over 0.05 eV in five (by up to 1.2 eV, or about 50%), and in a sixth only one of them found a minimum with the molecule whole. So a lower structure is missed in a few per cent or more. In 25 cases, 1.3 to 2 times the area moved the energy by 0.02 eV on average (1%), and 0.19 at most. On ten metallic faces two more held layers moved CO's and O's energies by 0.06 eV on average (2%), and by 0.13 at most.", "adsorption_energy_eV": {"r²SCAN+rVV10": -0.36, "rev-vdW-DF2": -0.34, "vdW-DF2": -0.33}, "agreement": "The 3 functionals agree on the sign. They span 0.03 eV, or 8% of r²SCAN+rVV10's value.", "in_r²SCAN+rVV10": {"geometry": {"about": "A bond here is a distance within 0.4 Å of the sum of two covalent radii, or 0.3 Å with H.", "binding": "No atom of it is within bonding distance of the surface, and it has no ordinary hydrogen bond.", "pair_that_comes_nearest_to_a_bond_ang": {"adsorbate H to surface Ni": 2.91}, "height_of_its_lowest_C_over_the_outermost_Al_and_Ni_ang": 3.7, "largest_move_in_the_slab_but_for_H_ang": {"Ni": 0.01}, "shortest_distance_to_its_periodic_images_ang": 5.7}, "parts_of_the_energy_eV": {"straining_the_slab": 0.0, "straining_the_adsorbate": 0.0, "between_its_periodic_images_without_the_slab": 0.0, "joining_the_two_in_those_shapes": -0.36}, "rVV10's_term_within_the_whole_eV": -0.26, "bader_charges_e": {"net_on_the_adsorbate's_atoms": -0.06}, "dipole_of_the_free_adsorbate_debye": 0.04, "work_function_clean_and_covered_eV": [4.87, 4.68], "d_band_centre_of_the_clean_site_from_the_fermi_level_eV": {"Ni": -1.65}, "structure": {"about": "In Å, from the slab's nearest atom, with z along the outward normal.", "cell_ang": [[11.43, 0.0, 0.0], [-5.715, 8.082, 0.0], [0.0, 0.0, 27.0]], "adsorbate": ["B -1.39 0.34 3.80", "C -2.50 -0.77 3.79", "H -2.82 -0.89 4.84", "H -2.16 -1.75 3.47", "H -3.40 -0.49 3.23", "C -1.78 1.86 3.80", "H -1.83 2.16 4.86", "H -1.02 2.51 3.36", "H -2.75 2.09 3.36", "C 0.12 -0.07 3.91", "H 0.76 0.68 4.38", "H 0.47 -0.15 2.87", "H 0.30 -1.05 4.36"], "nearest_atoms_of_the_slab": ["Ni 0.00 0.00 0.00", "Al -1.43 2.02 0.19", "Ni -2.85 0.00 0.00", "Al -1.42 -2.02 0.19", "Al 1.43 -2.02 0.19", "Al -4.29 -2.02 0.19", "Al -4.28 2.02 0.19", "Al 1.43 2.02 0.19", "Ni 2.86 0.00 -0.01", "Ni 0.00 4.04 -0.01", "Ni -2.85 4.04 -0.01"]}}, "as_the_other_functionals_relaxed_it": {"rev-vdW-DF2": {"lattice_longer_by_percent": 0.8, "distance_from_its_H_to_Ni_ang": 2.97}, "vdW-DF2": {"lattice_longer_by_percent": 2.8, "distance_from_its_H_to_Ni_ang": 3.13}}, "orbital_levels_from_the_vacuum_eV": {"about": "An empty level within 1.2 eV of the vacuum is left out.", "r²SCAN+rVV10": {"free_adsorbate": {"highest_filled": -7.38}}}, "runs_below": "They are those on the slab with its adsorbate, and any that ran out of memory. The references' had like inputs, and are left out with their warnings. The first steps were stopped after six on purpose, which the DFT code can call a failure.", "run_times": ["relaxations with a learned potential, and not DFT (77 atoms): 31 s on one shared H100.", "search for poses with the learned potential PET-MAD-S 1.6.0 and D3 (77 atoms): 846 s on 16 vCPUs (AMD EPYC).", "r²SCAN+rVV10 first steps from several poses in the DFT code, 3 runs (77 atoms): 422 to 509 s each on 8 vCPUs (AMD EPYC, Intel Xeon).", "r²SCAN+rVV10 relaxation, 4 runs (77 atoms): 53 to 94 s each on 8 vCPUs (AMD EPYC, Intel Xeon).", "r²SCAN+rVV10 single point, 4 runs (77 atoms): 235 to 544 s each on 8 vCPUs (AMD EPYC).", "rev-vdW-DF2 relaxation (77 atoms): 275 s on 8 vCPUs (AMD EPYC).", "rev-vdW-DF2 single point (77 atoms): 45 s on 8 vCPUs (AMD EPYC).", "vdW-DF2 relaxation (77 atoms): 370 s on 8 vCPUs (AMD EPYC).", "vdW-DF2 single point (77 atoms): 84 s on 8 vCPUs (AMD EPYC)."]}